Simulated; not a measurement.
{"formula": "HoPO4", "space_group": "I4_1/amd", "property": "relaxed structure and ground state", "method": {"name": "vdW-DF2", "program": "VASP 6.6.1", "in_general": "The crystal is relaxed with density functional theory in VASP, a plane-wave PAW code, using vdW-DF2, a nonlocal van der Waals functional, with spin. DFT starts from a learned potential's guess (PET-MAD or PET-OMat) where that lies near the starting structure, and from the starting structure too where the guess goes far. A few collinear magnetic orders are tried wherever a moment survives, and the relaxation keeps the starting symmetry unless such an order lowers it. All this is at 0 K, for perfectly ordered crystals, without zero-point energy, spin–orbit coupling or a Hubbard U. VASP gives the energies, forces and stresses, and our own optimiser moves the atoms and the cell, with the stress corrected for the finite cutoff.", "caveats": ["Holding 4f in the core can leave false steps in formation energy against La and Lu, which keep it in the valence. We haven't measured them in vdW-DF2. A frozen 4f shell overstates the lanthanides' contraction. In our r²SCAN tests against measured cells, insulators' volumes were typically 2% too large with Pr or Nd and 1 to 2% too small with Dy to Tm, against 0.5% too large with Y, La or Lu.", "Our PAW files hold the 4f electrons of Ho in the core, as those of a trivalent ion, so its 4f moments and levels are left out unless a method treats that shell by name."]}, "notes": ["Ho is calculated as trivalent, with its 4f electrons held in the core, so their moment and levels are left out.", "Holding 4f in the core can leave false steps in formation energy against La and Lu, which keep it in the valence. We haven't measured them in vdW-DF2. A frozen 4f shell overstates the lanthanides' contraction. In our r²SCAN tests against measured cells, insulators' volumes were typically 2% too large with Pr or Nd and 1 to 2% too small with Dy to Tm, against 0.5% too large with Y, La or Lu."], "structure": {"origin_choice": 2, "cell": {"a": 6.996, "c": 6.154}, "sites": [["Ho", "4a", 0, 0.75, 0.125], ["P", "4b", 0, 0.25, 0.375], ["O", "16h", 0, 0.0755, 0.2155]], "relaxed_in": "vdW-DF2", "starting_structure": "a measured one from the Crystallography Open Database", "before_relaxation": {"space_group": "I4_1/amd", "origin_choice": 2, "cell": {"a": 6.877, "c": 6.018}, "sites": [["Ho", "4a", 0, 0.75, 0.125], ["P", "4b", 0, 0.25, 0.375], ["O", "16h", 0, 0.0757, 0.2165]]}}, "values": {"volume_Å3_per_atom": 12.55, "density_g_per_cm3": 5.73, "formation_energy_eV_per_atom": -3.189, "band_gap_eV": 5.58, "least_direct_gap_eV": 5.58, "magnetic_order_without_4f_moments": "none"}, "measured": ["Measured at an unlisted temperature: a = 6.877 Å and c = 6.018 Å (Ni et al., American Mineralogist 80, 21, 1995; COD 9001657). The relaxed volume is 5.8% larger. In the measured cell, the relaxed fractional coordinates put every atom within 0.01 Å of its measured place."], "notes_on_the_results": {"notes": ["Relaxed HoPO₄: space group I4_1/amd, 12 atoms in the primitive cell, 12.55 Å³ per atom, 5.73 g/cm³", "Neighbours: Ho has 8 O (4 at 2.34 and 4 at 2.43 Å) [distorted HoO₈ triangular dodecahedron]. P has 4 O at 1.57 Å. O has 1 P at 1.57 Å and 2 Ho at 2.34 and 2.43 Å. The shortest Ho–Ho distance is 3.82 Å.", "Formation energy: −3.189 eV per atom, from hcp Ho (space group P6_3/mmc), black P (space group Cmce; measured enthalpies start from red P or else from white P, which lies higher) and O₂ molecules.", "Magnetism: no moments survive from a start with parallel spins. Ho's 4f moment is left out, since its 4f electrons are held in the core.", "Band gap (vdW-DF2): 5.58 eV, direct, at Γ."]}, "run_times": {"this_calculation": ["VASP, vdW-DF2 single point, 2 runs (12 atoms): 48 s (5×5×5 k-mesh) and 55 s (3×3×3 k-mesh, spin-polarised, light settings) on 16 vCPUs.", "The learned potential PET-OMat, finite-difference Hessian to precondition DFT's relaxation (12 atoms): 10 s on 4 vCPUs (AMD EPYC).", "VASP, vdW-DF2 relaxation (12 atoms, 3×3×3 k-mesh, 4 steps): 70 s on 16 vCPUs (AMD EPYC).", "VASP, vdW-DF2 single point with band energies (12 atoms, 4×4×4 k-mesh, bands at 78 k-points): 2.2 min on 16 vCPUs (AMD EPYC).", "Together these used 82 vCPU-minutes."]}}